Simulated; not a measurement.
{"formula": "La3AuGeS7", "space_group": "P6_3", "property": "dielectric response", "method": {"name": "r²SCAN perturbation theory, at 0 K", "program": "dft", "known_error": "In our tests against measurements, in r²SCAN, electronic permittivities over 5, in transition metals' compounds, were typically 16% too high (12 crystals), and static ones under 20 in those compounds were 13% off (10, mostly measured at room temperature)."}, "notes": ["The indices and the reflectance, at normal incidence, hold well below the gap and above the vibrations, and the polarisability is by Clausius and Mossotti's relation. A single permittivity is a mean over directions, and the single index and the reflectance follow from the mean electronic permittivity. The principal indices are listed lowest first, and the birefringence is their spread.", "Tensors have x along a and y in the plane of a and b, and a Born tensor is that of the atom at its site's listed position, with a row for each direction of the field. An element's sites are numbered in the structure's order.", "The listed frequencies are harmonic, at Γ and transverse, with each degenerate set given once. Stability away from Γ wasn't calculated.", "The static permittivity is for a cell that keeps its shape, so it leaves out any part from a piezoelectric strain.", "The values leave out spin–orbit coupling.", "The remaining notes are on the crystal's structure and ground state.", "The gap in r²SCAN is typically 20 to 30% too narrow, by our tests.", "With spin–orbit coupling a gap in r²SCAN is usually too narrow, so it needn't be nearer the real one than the gap without."], "caution": "Some of these results are doubtful; see the notes after them.", "structure": {"cell": {"a": 10.455, "c": 5.931}, "sites": [["La", "6c", 0.1245, 0.358, 0], ["Au", "2a", 0, 0, 0.4753], ["Ge", "2b", "1/3", "2/3", 0.5855], ["S", "2b", "1/3", "2/3", 0.2163], ["S", "6c", 0.0913, 0.2642, 0.486], ["S", "6c", 0.1104, 0.5874, 0.7353]], "relaxed_in": "r²SCAN", "starting_structure": "a guess, made by putting other elements into another crystal's structure, and relaxing or resizing it with learned potentials"}, "values": {"static_permittivity": 15.6, "electronic_permittivity": 6.98, "ionic_permittivity": 8.59, "refractive_index": 2.64, "principal_refractive_indices": [2.63, 2.649, 2.649], "birefringence": 0.019, "reflectance_below_the_gap": 0.203, "electronic_polarisability_Å3_per_formula_unit": 44.6, "static_permittivity_tensor": [[15.1, 0, 0], [0, 15.1, 0], [0, 0, 16.5]], "electronic_permittivity_tensor": [[7.02, 0, 0], [0, 7.02, 0], [0, 0, 6.92]], "born_charges_e": [{"site": "La", "mean": 4.19, "tensor": [[3.48, -0.2, -0.42], [-0.13, 5.06, -0.63], [-0.25, -0.08, 4.02]]}, {"site": "Au", "mean": 0.39, "tensor": [[0.4, -0.01, 0], [0.01, 0.4, 0], [0, 0, 0.37]]}, {"site": "Ge", "mean": 2.97, "tensor": [[2.79, 0.18, 0], [-0.18, 2.79, 0], [0, 0, 3.31]]}, {"site": "S1", "mean": -2.17, "tensor": [[-1.95, -0.02, 0], [0.02, -1.95, 0], [0, 0, -2.6]]}, {"site": "S2", "mean": -2.35, "tensor": [[-2.71, -0.14, -0.08], [-0.25, -1.71, 0.14], [0.03, 0.14, -2.62]]}, {"site": "S3", "mean": -2.24, "tensor": [[-2.6, 0.17, -0.13], [0.31, -2.34, 0.25], [-0.22, 0.17, -1.76]]}], "infrared_active_frequencies_cm-1": [47, 55, 66, 76, 105, 119, 121, 154, 163, 173, 178, 191, 196, 205, 208, 246, 270, 292, 292, 359, 367, 412], "permittivity_that_each_adds": [0.68, 0.01, 0.01, 0.05, 0.49, 0.37, 1.12, 0.12, 0.39, 1.19, 0.02, 0.13, 0.77, 0.35, 2.19, 0.22, 0.11, 0.02, 0.02, 0.0, 0.25, 0.1], "other_optical_frequencies_cm-1": [62, 83, 84, 88, 93, 103, 103, 122, 127, 144, 162, 186, 194, 202, 213, 215, 221, 252, 259, 286, 293, 359, 380, 414], "highest_polar_longitudinal_frequency_cm-1": 424}, "ground_state": {"method": "r²SCAN", "program": "dft", "energy_above_hull_meV_per_atom": 0, "magnetic_order": "none"}, "notes_on_the_results": {"notes": ["The k-mesh may be coarse for the vibrations. It wasn't refined further, since a small error in their forces would change the static permittivity by under 4%.", "Of the 8.59 that the ions add to the mean permittivity, 2.19 comes from the vibration at 208 cm⁻¹ (kinetic energy 85% S), 1.19 from that at 173 cm⁻¹ (79% S and 17% La) and 1.12 from that at 121 cm⁻¹ (62% La, 18% S and 16% Ge). The lowest vibration that adds 0.1 or more is at 47 cm⁻¹ (53% Au and 35% La), and adds 0.68. The polar vibrations' mean frequency, weighted by what each adds and taken over inverse squares, is 117 cm⁻¹.", "The lowest optical vibration's kinetic energy is 53% Au and 35% La, and the highest one's 70% S and 30% Ge."]}, "run_times": {"this_property": ["r²SCAN DFPT Γ-point phonons, permittivity and Born charges with their ground state (24 atoms, 45 k-points, further k-points of its own for the field's response): 2.3 min on 16 vCPUs (AMD EPYC)."]}}